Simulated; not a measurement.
{"step": "SiH4* → SiH3* + H*", "covered_by": "Cl*, 6 in the cell, or 5.6 a nm²", "face": "Rh(211)", "about": "Part of a network of reactions for the thermal atomic layer deposition of Rh on itself. The slab was cut from the crystal at rev-vdW-DF2's lattice (a = 3.811 Å), and is 8.4 Å thick, with its lowest 50% of atoms held. It has (111) terraces three atoms wide, between (100) steps. In rev-vdW-DF2's tests of this slab with Cl, CO and an adatom, a finer k-mesh than the energies' moved an energy of adsorption by up to 0.02 eV (1.3%), a wider cell (where the site was the same) by 0.006 eV (0.4%), and more held layers by 0.03 eV (1.7%), where the percentages are of those energies' mean size. The clean slab has no moment in rev-vdW-DF2, but r²SCAN+rVV10 has a magnetic state that is 2 meV an atom lower, which isn't used.", "method": "Plane-wave PAW DFT in our DFT code. rev-vdW-DF2 made the structures and vibrations, from starts that learned potentials proposed, and r²SCAN+rVV10, optB88-vdW and RPBE are single points on those structures. optB88-vdW is close kin to rev-vdW-DF2, so their agreement shows little. RPBE has no dispersion, so it binds large fragments too weakly, to the slab and to each other. A star marks what is adsorbed. Energies are electronic, with no zero-point energy unless they say so. PET-MAD ran with D3 dispersion. The slab is Rh72, with its lowest 36 atoms held, in a cell of 1.07 nm² by 27.5 Å, with a dipole correction. Its k-mesh is 2×2 shifted for structures and 3×3 for energies, which are extrapolated from a Gaussian smearing of 0.2 eV. Each energy had a search for lower electronic states. rev-vdW-DF2's also tested for a magnet, and the other methods have spin only where it found one. In a bond or a structure the slab's atoms are marked (s) and the layer's (l), and z is from the slab's highest atom under the layer alone. Atoms count as bonded within 1.22 times the sum of their covalent radii plus 0.1 Å, and hollows of different stacking aren't told apart. Wavenumbers are with the slab held still, so by the reduced mass the stretch of a bond to one of its atoms is too low, by up to about half where that atom is much the lighter. The layer is held still too, so the stretch of a heavy atom's bond to one of its light atoms can be several times too low. The layer's copies are spectators, and whatever the equation names is added to them. Every structure has that same count, which stay whole on the slab but are arranged anew, and its energy is taken against the layer alone, as its own search arranged it, which needn't be the lowest way. What is added can squeeze the spectators into the rest of a small cell, which can cost more than on a wide face at this coverage. Only a metal atom that is added, bare or in a complex, may bond to spectators, and not if one of its ligands is their like. Any other bond to one counts as another species, and so as another step. Whether such a layer would form, or last at a process's temperature, isn't tested here. Each reactant and product is at its lowest found, in a cell of its own with the whole layer. But SiH4* was sought by landing the free molecule, so a lower form may lie behind a barrier. A path may pass through such a form, and the values still count from the given one.", "the_layer_alone_in_rev-vdW-DF2": {"copies_by_their_bonds": {"Cl to 3 Rh": 3, "Cl to 2 Rh": 3}}, "search": "The learned potential PET-MAD began 18 scans and 40 guesses with the bonds half made, tried tops in 80 further arrangements of the spectators, and refined the lowest. DFT tried 3 of its lowest paths, and a lower one may exist. Moves between sites, of the spectators too, are taken to be faster than the step.", "known_errors": ["Against 15 barriers of small molecules on Ru, Rh, Ir and NiAl, derived from measurements (three are those of functionals that match molecular beams, one of them RPBE), the mean absolute error was 0.41 eV (46% of the mean size) in rev-vdW-DF2, 0.50 (55%) in r²SCAN+rVV10, 0.35 (39%) in optB88-vdW and 0.16 (18%) in RPBE. On average rev-vdW-DF2 put the 7 from the gas 0.56 eV (77%) too low, the 5 splittings on the surface 0.29 eV (31%) too low and the 3 recombinations 0.28 eV (22%) too high. In rev-vdW-DF2, 29 differences between them of over 0.2 eV (0.87 on average) were 58% off, and 86% had the right sign. So rev-vdW-DF2 missed our pass mark (0.2 eV and 25%, with differences under 50% off and 85% right in sign). RPBE met it. Trends between faces are barely tested. No measured case had a halogen, a precursor or a large ligand, or was on Mo or a silicide.", "That check is of clean faces. Among spectators only two values were checked, water's binding among O on Ru and CO's barrier to burning among O on Rh (with 0.44 of a layer, against the measured 0.5), and the mean absolute error was 0.18 eV (20% of the mean size) in rev-vdW-DF2, 0.33 (37%) in r²SCAN+rVV10, 0.18 (21%) in optB88-vdW and 0.27 (30%) in RPBE. These are too few for a pass.", "A lower arrangement may exist. A fragment that is no step's reactant has seldom had such a start.", "Of 161 random states and tops on covered faces, a search twice as long from another seed found one lower by over 0.1 eV for 29 (18%), by 1.12 eV at most, and only a higher one for 25. It found one for 1 of the 2 that had none.", "In 14 random cases with no spin in the narrower cells, VASP's r²SCAN+rVV10 gave the saddles' heights over their two ends within 0.008 eV of this program's on average (1.0% of their mean size), and 0.04 eV at worst."], "outcome": "On the lowest proposed path DFT found no saddle, and its start relaxed straight to the products. The top is no stationary point: DFT relaxed it with its reacting coordinates held where PET-MAD's path was highest, and with springs on any other bond within the adsorbate that was about to part.", "reaction_energy_eV": {"covered": {"rev-vdW-DF2": -2.29, "r²SCAN+rVV10": -2.87, "optB88-vdW": -1.85, "RPBE": -1.45, "range": "1.42 eV, 67% of their mean size (1.02 eV without RPBE)", "signs": "agree"}}, "in_rev-vdW-DF2": {"apart": {"SiH4*": "it lies clear of the slab", "H*": "H to 2 Rh", "SiH3*": "Si to 5 Rh; H to 1 Rh (×3)"}, "along_the_path": {"top": {"eV_against_the_top_on_the_structures_mesh": 0.0, "parting_Si1–H5_Å": 1.56, "bonded": "Si to 1 Rh; H to 1 Rh"}, "after": {"eV_against_the_top_on_the_structures_mesh": -0.32, "parting_Si1–H5_Å": 2.6, "bonded": "Si to 2 Rh; H to 3 Rh"}}, "at_the_top": {"bonds_to_the_slab_Å": {"Si1–Rh(s)": [3.03], "H5–Rh(s)": [1.81]}, "own_bonds_Å": {"Si1–H2": 1.48, "Si1–H3": 1.48, "Si1–H4": 1.49, "Si1–H5": 1.56}, "bader_charge_e": 0.13, "bader_charges_e": {"Si1": 2.58, "H2": -0.63, "H3": -0.64, "H4": -0.63, "H5": -0.56}, "work_function_eV": {"the_layer_alone": 5.68, "with_it": 5.28}, "wavenumbers_cm-1": "41 79 87 193 297 455 740 829 900 915 1055 1747 2176 2206 2220", "to_the_nearest_spectators_Å": ["Si1–Cl(l) 3.26", "H3–Cl(l) 3.27", "Si1–Cl(l) 3.41"], "structure_Å": "Si1 0.00 0.00 2.94; H2 1.17 -0.70 3.51; H3 0.02 1.46 3.19; H4 -1.27 -0.62 3.40; H5 -0.02 -0.32 1.41; Rh(s) 0.83 0.57 0.08; Cl(l) 2.82 0.65 1.45; Cl(l) -1.85 3.74 1.76; Cl(l) -2.91 0.34 1.18"}}, "notes": ["Where a top lies below the reactants or the products, the barrier is only the rise to the higher of those.", "In RPBE the reactant lies above the free molecule at this structure, so barriers and rates from that state mean little there."], "doubts": ["The barrier to getting through the layer from the gas has no estimate here, and may be what limits this step.", "Some of these results are doubtful; see the notes after them."], "notes_on_the_results": {"doubts": ["In rev-vdW-DF2 2 of 5 starts of SiH4* didn't stay as they were. The lowest of those became SiH3* + H*, 0.69 eV below the given state, which may be short-lived.", "On PET-MAD 49 of 56 starts of SiH4* broke up, so it may split where it reaches the slab, as most of those starts put it in a ready hole in the layer. Its state is only the lowest that stayed whole.", "In rev-vdW-DF2 1 of 5 starts of SiH3* didn't stay as they were. The lowest of those became SiH2* + H*, 0.88 eV above the given state, which may be short-lived.", "In rev-vdW-DF2 2 of 3 starts of SiH3* on the clean face didn't stay as they were. The lowest of those became SiH* + 2 H*, 1.29 eV below the given state, which may be short-lived."]}, "run_times": ["a search for a fragment's layers with the learned potential PET-MAD (90 atoms): 3,252 s on 16 vCPUs (AMD EPYC).", "anneals by molecular dynamics, and relaxations with a learned potential, and not DFT (78 atoms): 102 s on one shared H100.", "relaxations with a learned potential, and not DFT (78 atoms): 1 s on one shared H100.", "rev-vdW-DF2 relaxation of a slab in our DFT code, 4 runs (78 atoms): 85 to 139 s each on 16 vCPUs (AMD EPYC).", "rev-vdW-DF2 single point on a slab in our DFT code, with a search for lower electronic states, 4 runs (78 to 83 atoms): 28 to 775 s each on 16 vCPUs (AMD EPYC, Intel Xeon).", "a search for a fragment's poses with the learned potential PET-MAD (77 atoms): 154 s on 16 vCPUs (AMD EPYC).", "a search for a fragment's poses among spectators with the learned potential PET-MAD (83 atoms): 590 s on 16 vCPUs (AMD EPYC).", "a search for a step's saddles with the learned potential PET-MAD (83 atoms): 2,255 s on 16 vCPUs (Intel Xeon).", "rev-vdW-DF2 search for a saddle and its ends in our DFT code, with the learned potential PET-MAD choosing the steps (83 atoms): 608 s on 16 vCPUs (AMD EPYC).", "r²SCAN+rVV10 single point on a slab in our DFT code, with a search for lower electronic states, 2 runs (78 to 83 atoms): 161 to 168 s each on 16 vCPUs (AMD EPYC).", "optB88-vdW single point on a slab in our DFT code, with a search for lower electronic states, 2 runs (78 to 83 atoms): 89 to 99 s each on 16 vCPUs (Intel Xeon).", "RPBE single point on a slab in our DFT code, with a search for lower electronic states, 2 runs (78 to 83 atoms): 37 to 50 s each on 16 vCPUs (AMD EPYC, Intel Xeon).", "rev-vdW-DF2 force constants of an adsorbate by finite differences in our DFT code (83 atoms): 696 s on 16 vCPUs (AMD EPYC)."]}